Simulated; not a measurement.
{"formula": "PtSeS", "space_group": "C2/m", "property": "effective masses", "method": {"name": "r²SCAN+rVV10 without spin–orbit coupling or phonons, as the bare bands' conductivity masses, averaged over each edge's carriers at 300 K", "program": "The DFT code and BoltzTraP2 26.3.1", "known_error": "In our tests against HSE06 with spin–orbit coupling, r²SCAN's mean masses were 8% off for the electrons of 12 semiconductors and 13% off for the holes of nine, which were mostly too light."}, "notes": ["The layers lie in the bc plane.", "A carrier's mass is the harmonic mean over directions.", "The distance to the next band is the least at one k-point, among the states within 0.1 eV of the edge.", "Coordinates of k are in the reciprocal axes of the conventional cell."], "caution": "The crystal's structure or ground state is in some doubt; see the notes after the results.", "values": {"electron_mass_mₑ": 0.46, "electron_masses_by_direction_mₑ": {"along b": 0.39, "at 6° from [10−1]": 0.49, "at 27° from [101]": 0.52}, "electron_mass_within_layers_mₑ": 0.44, "electron_density_of_states_mass_mₑ": 1.6, "effective_density_of_conduction_states_at_300_K_per_cm3": 5e+19, "conduction_bottom_at": "near k = (0.22, 0.24, 0.26)", "distance_to_the_next_conduction_band_eV": 0.64, "hole_mass_mₑ": 1.2, "hole_masses_by_direction_mₑ": {"at 19° from [101]": 0.85, "along b": 1.2, "at 15° from [10−1]": 2.1}, "hole_mass_within_layers_mₑ": 1.3, "hole_density_of_states_mass_mₑ": 4.6, "effective_density_of_valence_states_at_300_K_per_cm3": 2.4e+20, "valence_top_at": "near k = (0.1, 0.07, −0.14)", "distance_to_the_next_valence_band_eV": 0.31}, "structure": {"cell": {"a": 11.55, "b": 3.601, "c": 6.246, "beta": 99.29}, "sites": [["Pt", "2a", 0, 0, 0], ["Pt", "2d", 0, 0.5, 0.5], ["Se", "4i", 0.1222, 0, 0.3709], ["S", "4i", 0.3965, 0, 0.1375]], "relaxed_in": "r²SCAN+rVV10", "starting_structure": "a calculated one from the Alexandria database"}, "ground_state": {"method": "r²SCAN+rVV10", "program": "dft", "energy_above_hull_meV_per_atom": 15, "magnetic_order": "none"}, "notes_on_the_results": {"notes": ["The valence band comes within 0.02 eV of its top at a point near k = (0, 0.1, 0) too.", "The remaining notes are on the crystal's structure and ground state.", "At its size, the gap in r²SCAN+rVV10 is typically 20 to 40% too narrow, by our tests, and can be under half the real one."]}, "run_times": {"this_property": ["r²SCAN+rVV10 single point with band energies, 2 runs (6 atoms, 200 k-points): 9 s (bands at 1 k-point) and 16 s (bands at 121 k-points) on 4 vCPUs (AMD EPYC).", "r²SCAN+rVV10 single point with band energies, 4 runs (6 atoms, 200 k-points): from 10 s (bands at 299 k-points) to 14 s (bands at 320 k-points) on 16 vCPUs (AMD EPYC), summing to 48 s.", "BoltzTraP2, band interpolation and Boltzmann transport (6 atoms, 4 bands, 650 irreducible k-points): 13 s on 4 vCPUs (AMD EPYC).", "Together these used 15 vCPU-minutes."]}}